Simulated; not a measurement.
{"film": "CoSi", "face": "CoSi(100)", "precursor": "CoCp(CO)2", "co_reactants": ["SiH3Cl"], "abbreviations": {"CpH": "cyclopentadiene, C5H6", "Cp": "cyclopentadienyl, C5H5"}, "about": "A calculated cycle of thermal atomic layer deposition (ALD), in growth on one face of the film itself, so it says nothing of nucleation on another material. Its values are calculated, and use a measurement only where they say so. The precursor and the process may never have been tried, and volatility wasn't calculated. * marks an adsorbed species, (g) a gas and (s) a solid. Formulas show which atoms are joined, and no multiple bonds.", "caveat": "In rev-vdW-DF2's tests of this slab with Cl, CO and an adatom, a finer k-mesh than the energies' moved an energy of adsorption by up to 0.008 eV (0.5%), a wider cell (where the site was the same) by 0.005 eV (0.3%), and more held layers by 0.01 eV (0.7%), where the percentages are of those energies' mean size. The clean slab has no moment in rev-vdW-DF2, but r²SCAN+rVV10 has a magnetic state that is 20 meV an atom lower, which isn't used.", "series": ["Thermal ALD on CoSi(100) with SiH3Cl, in which the metal's precursor changes", "Thermal ALD on CoSi(100) from CoCp(CO)2, in which the co-reactant changes", "Thermal ALD from CoCp(CO)2 and SiH3Cl, in which the film or its face changes"], "conditions": "CoCp(CO)2 at 10 Pa for 2 s, then SiH3Cl at 100 Pa for 10 s, each followed by 5 s in vacuum.", "method": {"slab": "The slab was cut from the crystal at rev-vdW-DF2's lattice (a = 4.419 Å), and is 7.5 Å thick, with its lowest 50% of atoms held and Co and Si outermost. In rev-vdW-DF2 it had the lowest surface energy, by only 1 to 3%, of 29 endings of 6 low-index faces that aren't polar, each in its smallest cell, at chemical potentials midway between those of the film's equilibria with its two neighbouring solids.", "dft": "Plane-wave PAW DFT in our DFT code. Each adsorbed fragment and each step was calculated alone on a slab about 11 to 14 Å wide. Learned potentials proposed poses and paths, and rev-vdW-DF2 gave the structures and the adsorbates' harmonic vibrations. r²SCAN+rVV10, optB88-vdW and RPBE are single points on those. optB88-vdW is close kin to rev-vdW-DF2, so their agreement shows little. RPBE has no dispersion, and can leave a molecule unbound on those structures, which acts as a false barrier to its landing, so its kinetics means little for bulky precursors. r²SCAN+rVV10 would make this slab a magnet, so for states with a moment it ran without spin, and rev-vdW-DF2's change with spin was added. ", "network": "The steps were listed by rule: the loss of each ligand, the scissions of small fragments, chosen transfers of H and of ligands, and the ways to volatile products. A step outside that list may be faster. A metal complex or silane that any of our cycles doses is taken only in the pose in which it lands, even where a step makes it on the face. Some have a form that is lower by 0.2 to about 2 eV, so such a step can be far too slow. A larger ligand breaks down only by the one or two routes that a rough search with the learned potential PET-MAD found easiest, and takes H in one order. That choice matters: for one Ru precursor, adding other cycles' carbon fragments cut the growth 7 to 600 times, and the precursor's own deposition thousands of times.", "rates": "Harmonic transition-state theory, on the adsorbates' own modes less a saddle's lowest, with those under 50 cm⁻¹ raised to that, and ideal gases with their full entropy. There's no tunnelling, and equivalent paths count once. Diffusion and a molecule's landing in its adsorbed state are assumed to have no barrier. An atom joins or leaves a solid, with no barrier, as a bare adatom. On a flat face a lone one usually lies well above the solid, so the last ligand may leave more easily at a real step or island. A metal atom can also do so with one of the face's O, as at a kink, and in a further run with one halogen. Either can give etching, which may or may not be real. Where DFT's layers of a compound film's own elements, or of Al or Zn, gather into islands, atoms also pass straight between those and the solids, which can speed etching as well as growth, though a step's values are a lone adatom's. Other atoms first have to leave theirs.", "simulation": "Our own mean-field rate equations, with 15 sites a nm² and nothing fitted to measurements, ran from the clean face for up to 100 cycles. Residues can go on building up for thousands, so even a growth that isn't marked as still changing may later fall, or stop. By-products never return, one with a metal, Si or B but no C or H leaves no faster than its vapour pressure in that functional allows (where it isn't also a reactant, and the calculated solids and 100 Pa of O2 can make it up; RPBE's is often many powers of ten above the others', and can give false etching), and the face keeps its structure. In a cycle, residues stay on top and block the face, and a solid that their chemical potentials favour is only noted. The precursor was also run by itself, on the steps that all its cycles on this face share, and once more with its metal's carbides, nitrides, oxides and phosphides free to grow and one atomic layer of the film within reach. Any carbon of its own can also become graphite, with no barrier, in a third such run, and in no other. In those three its own O, and its N except on a nitride, are crowded as its other fragments are. No other solid has a surface of its own, so the model can miss the growth of an oxide that ends a real window. The cycles ended sooner only where they repeated exactly, or were very slow to integrate. Any others are marked as still changing if their deposit varied by over 5% plus 0.005 atoms a nm² in the last 30, unless they swing. A swing's mean can depend on the time steps. The metal and each calculated compound of the film's two elements can grow, with no barrier to nucleation or to mixing, though a bare metal atom reaches a compound only through its pure solid, and one atomic layer of the earlier film can react in each cycle, or in the whole of a reactant's run by itself. Many windows rest on that depth. Si or B that nothing takes up stays adsorbed, so its dose limits itself by assumption. Bare foreign adatoms that are under 1e-20 a site name no solid, unless the face also holds islands of them, or bare carbon chains.", "crowding": "A fragment's binding weakens as in DFT's layers of it, or of one with the same two or more atoms other than H, and steeply beyond the densest, which a small cell can make too sharp for a large ligand. Any other, and NH3, is raised by the layer's spreading pressure times its van der Waals footprint, and if it's volatile by at most its binding. Any attraction in DFT's layers is left out, unless single atoms gather into islands. A gas with a calculated vapour pressure counts as volatile above 1e-4 Pa, a sharp switch that can itself start or stop the growth. Only this cycle's own layers lend their curves, so another cycle on this face may crowd the same fragment differently. A molecule that may lie on top of the layer takes almost no room, so one that evaporates slowly can pile up past a layer. A metal complex's saddle is raised as its reactants are, and any other by the mean of its two sides. There are no hydrogen bonds between unlike species, so NH3 and H2O are hindered too much. In 5678 of our rev-vdW-DF2 calculations of a fragment or a saddle in a layer of another, made after this rule was chosen, the mean rise was 0.52 eV, and 0.80 eV by this rule, whose mean error was 0.50 eV (77% of the rises' mean size). 40% of those layers were of O, CO, Cl or F, and 75% on pure metals. A full layer can jam, since a step's products need their whole size in it, which can give a false lack of growth. Growth can be very sensitive to those sizes: making one residue 7% smaller cut one cycle's a hundredfold, and giving fragments that differ only in H their own sizes, in place of one, moved some onsets by over 200 K, in several functionals alike. The model also assumes that H crowds only H, that bare metal atoms crowd only each other, that a co-reactant's own O, N, halogen, Si, B, Al or Zn species crowd only each other (but for O beside a halide or oxide precursor), and that all the rest crowd each other. In DFT's layers those groups do crowd each other. The assumption stands in for a real layer's defects and for reactions on top of it, so the groups' amounts can add up to more than a real face holds. One further run has a single group. Where a layer was calculated in two cells, and its lone fragment binds more strongly in the wider one than in the narrower, that gain is left out, as is any smaller repulsion."}, "checks_against_measurements": ["This model missed our pass mark against published processes (70% of each outcome right, and temperatures within 50 K, better than guessing their median and 75% in order). So did an earlier version, whose cases guided its changes. It ran at its own doses, on flat faces, and is fitted to no case, but wasn't built blind to any. Growth counted, self-limited or not, at any temperature that the paper tried, unless one foreign solid stayed favoured. The figures are rev-vdW-DF2's. Its new cases are too few for a pass. Of 6 processes that grew the metal, it grew it in 3, but all of those are just old cases with one more dose. In 6 that grew an oxide or a nitride, it grew no metal, but nothing else either. For 7 precursors, its temperatures of decomposition were a mean 219 K from the published ones (42% of the absolute temperature; +162 K with its sign), or 120 K (23%; +40 K) if their carbon can become graphite, against 85 K for guessing their median. Many of the published ones are only upper bounds, and one is disputed. On the old cases, which are no test of the changes, it grew the metal in 19 of the 24 that did (RPBE in 4, and rev-vdW-DF2 in 2 if every adsorbate crowds every other), and wrongly in 3 of the 11 that didn't. It was off by 78 K (16%; +58 K) in 18 lowest reported temperatures of growth, against 47 K for guessing, and by 267 K (50%; +255 K) in 8 of decomposition, or 126 K (24%; +37 K) with graphite, against 86 K. Temperatures outside 50 to 650 °C count as those ends, and without graphite 9 of the 15 precursors didn't decompose below 650 °C. Most of the processes that grew the metal burn the ligands of Ru, Rh or Ir, and none confirms the model's growth from a chloride, or of a silicide or an aluminide.", "Against the tabulated enthalpies of 26 whole reactions of 12 precursors (halides, carbonyls and RuO₄), for each molecule of precursor, the mean absolute error was 1.57 eV (47% of the mean size) in rev-vdW-DF2, 1.59 (47%) in r²SCAN+rVV10, 1.94 (57%) in optB88-vdW and 1.76 (52%) in RPBE. Every one was too far uphill in every method, so the methods' spread doesn't show this error. VASP repeated three of them in all but RPBE, and was a further 0.05 to 0.36 eV uphill (2% to 13% of the error). In rev-vdW-DF2, 93 differences between them of over 0.3 eV (5.1 on average) were 15% off, and 95% had the right sign. So rev-vdW-DF2 missed our pass mark (0.5 eV and 15%). For 3 that burn two precursors' ligands, the mean absolute error was 5.53 eV (8.9% of the mean size) in rev-vdW-DF2, 4.46 (7.1%) in r²SCAN+rVV10, 5.67 (9.1%) in optB88-vdW and 4.88 (7.8%) in RPBE. So rev-vdW-DF2 missed our pass mark (the same).", "Against 15 barriers of small molecules on Ru, Rh, Ir and NiAl, derived from measurements (three are those of functionals that match molecular beams, one of them RPBE), the mean absolute error was 0.41 eV (46% of the mean size) in rev-vdW-DF2, 0.50 (55%) in r²SCAN+rVV10, 0.35 (39%) in optB88-vdW and 0.16 (18%) in RPBE. On average rev-vdW-DF2 put the 7 from the gas 0.56 eV (77%) too low, the 5 splittings on the surface 0.29 eV (31%) too low and the 3 recombinations 0.28 eV (22%) too high. In rev-vdW-DF2, 29 differences between them of over 0.2 eV (0.87 on average) were 58% off, and 86% had the right sign. So rev-vdW-DF2 missed our pass mark (0.2 eV and 25%, with differences under 50% off and 85% right in sign). RPBE met it. Trends between faces are barely tested. No measured case had a halogen, a precursor or a large ligand, or was on Mo or a silicide.", "Against 9 binding energies of H, O and small molecules on Ru, Rh and Ir, derived from measurements, the mean absolute error was 0.33 eV (29% of the mean size) in rev-vdW-DF2, 0.49 (43%) in r²SCAN+rVV10, 0.33 (29%) in optB88-vdW and 0.29 (25%) in RPBE. In rev-vdW-DF2, all of them were too strong. RPBE's error is mostly that of NH₃ and two alkanes, which it binds too weakly or not at all. In rev-vdW-DF2, 7 differences between them of over 0.2 eV (0.61 on average) were 25% off, and 100% had the right sign. So rev-vdW-DF2 missed our pass mark (0.2 eV and 25%, with differences under 50% off and 85% right in sign). Trends between faces are barely tested. No measured case had a halogen, a precursor or a large ligand, or was on Mo or a compound."], "this_network": {"fragments": 93, "steps": {"with a saddle": 124, "with no saddle on their lowest proposed path": 5, "with an estimated top": 3, "dropped, since a fragment of theirs falls apart by itself": 1}, "layers": 18}, "how_steps_are_given": "Each functional's list is the reaction energy and the barrier (electronic, in eV), and log10 of the rate constant per second at 200, 300 and 400 °C. All are for the bare face, and count from reactants that lie apart, so crowding changes them. A rate is the constant times each reactant's coverage, and a landing's is for one site at its dose's pressure. The bonds and the prefactor are rev-vdW-DF2's, and the prefactor goes with the electronic barrier at 300 °C. The lists of fastest steps rank only scissions, chosen transfers and desorption, and not additions or most other reverse steps, which may be faster.", "cycle": {"simulation": "rev-vdW-DF2's at 425 °C", "outcome": "self-limited growth, off the film's composition, with solid SiC favoured", "its last cycle's balance for each Co atom, to two figures, without traces but with side reactions, which an endless supply of gas can make huge": "CoCp(CO)2(g) + 3.2 SiH3Cl(g) → CoSi2(s) + 1.2 SiCl2(g) + 2.5 C2H2(g) + 2 CO(g) + 4.4 H2(g) + 0.81 HCl(g)", "route": "One closed route along that cycle's net flows, for one unit of CoSi2. Others run beside it, so its net reaction needn't be the balance.", "net": {"reaction": "CoCp(CO)2(g) + 4 SiH3Cl(g) → CoSi2(s) + 2 SiCl2(g) + 5/2 C2H2(g) + 2 CO(g) + 6 H2(g)", "electronic energy, and free energy at 200, 300 and 400 °C with each gas at 1 bar, in eV": {"rev-vdW-DF2": [7.84, 2.45, 1.46, 0.46], "r²SCAN+rVV10": [8.9, 3.51, 2.51, 1.51], "optB88-vdW": [7.95, 2.56, 1.56, 0.56], "RPBE": [7.63, 2.24, 1.25, 0.25]}, "agreement": "The functionals agree on the sign at 300 °C, where they differ by up to 1.26 eV, or 74% of its mean size.", "by_other_methods": {"about": "Enthalpy at 298 K, partly from measurement. The gases and the solid's free atoms are in each method, in Gaussians, with rev-vdW-DF2's vibrations. The atoms condense by their elements' measured enthalpies of sublimation (CRC Handbook, 2000), and a compound forms from its elements in rev-vdW-DF2. It has no spin–orbit coupling, whose lowering of a heavy atom would put deposition further downhill. No rate or simulation uses it. Against the tabulated enthalpies of 12 reductions of gaseous halides and oxides by H₂, the mean absolute error was 0.46 eV (20% of the mean size) in ωB97M-V, 0.55 (23%) in ωB97M(2) and 0.35 (15%) in CCSD(T). So ωB97M-V missed our pass mark (0.5 eV and 15%). On the 26 reactions by which the slabs' methods were checked, the mean absolute error was 0.72 eV (21% of the mean size) in ωB97M-V, 0.85 (25%) in ωB97M(2) and 0.32 (9.4%) in CCSD(T). On the 3 that burn ligands, the mean absolute error was 1.68 eV (2.7% of the mean size) in ωB97M-V, 1.68 (2.7%) in ωB97M(2) and 0.32 (2.1%) in CCSD(T) (on the 1 that gave a value). No scored case had Rh or Ir. The double hybrid ωB97M(2) can break down on Ni and Co complexes: it gives 4.0 eV for Ni(CO)4 → Ni + 4 CO, over twice CCSD(T)'s 1.9. No scored case had Co.", "enthalpy_at_25_°C_eV": {"ωB97M-V": 5.69, "ωB97M(2)": 8.77}}}, "doses": [{"dose": "CoCp(CO)2", "sum": "CoCp(CO)2(g) + 1/2 C2* + 2 Si* → CoSi2(s) + 3/2 C2H2(g) + CHCHC* + 2 CO(g)", "steps": [{"step": "CoCp(CO)2(g) → CoCp(CO)2*", "rev-vdW-DF2": [-2.22, 0.0, 3.8, 3.7, 3.7], "r²SCAN+rVV10": [-2.5, 0.0, 3.8, 3.7, 3.7], "optB88-vdW": [-2.27, 0.0, 3.8, 3.7, 3.7], "RPBE": [-0.79, 0.0, 3.8, 3.7, 3.7]}, {"step": "CoCp(CO)2* → Co(cyclo[CCHCHCHCH])(CO)2* + H*", "rev-vdW-DF2": [-0.24, 0.12, 12.7, 12.7, 12.7], "r²SCAN+rVV10": [-0.3, 0.07, 13.0, 13.1, 13.0], "optB88-vdW": [-0.17, 0.24, 11.4, 11.6, 11.8], "RPBE": [-0.13, 0.34, 10.4, 10.8, 11.1], "bonds_at_the_saddle": "C–H 1.51 Å", "log10_prefactor": 13.7}, {"step": "Co(cyclo[CCHCHCHCH])(CO)2* → Co(CO)2* + cyclo[CCHCHCHCH]*", "note": "Its top isn't a converged saddle, but is held where a learned potential's was.", "rev-vdW-DF2": [0.09, 0.88, 5.2, 6.8, 7.9], "r²SCAN+rVV10": [0.19, 1.15, 2.4, 4.5, 5.9], "optB88-vdW": [0.13, 0.83, 5.8, 7.3, 8.3], "RPBE": [0.2, 0.83, 5.8, 7.3, 8.3], "log10_prefactor": 14.6}, {"step": "cyclo[CCHCHCHCH]* → cyclo[CCCHCHCH]* + H*", "rev-vdW-DF2": [0.58, 0.73, 7.0, 8.0, 8.8], "r²SCAN+rVV10": [0.56, 0.69, 7.5, 8.4, 9.1], "optB88-vdW": [0.7, 0.89, 5.3, 6.6, 7.6], "RPBE": [0.79, 1.02, 3.9, 5.5, 6.6], "bonds_at_the_saddle": "C–H 1.80 Å", "log10_prefactor": 14.5}, {"step": "cyclo[CCCHCHCH]* → CHCHCCCH*", "rev-vdW-DF2": [0.08, 1.25, 0.6, 2.8, 4.4], "r²SCAN+rVV10": [0.0, 1.3, 0.1, 2.4, 4.0], "optB88-vdW": [0.1, 1.31, 0.0, 2.4, 4.0], "RPBE": [0.04, 1.34, -0.3, 2.1, 3.8], "bonds_at_the_saddle": "C–C 2.25 Å", "log10_prefactor": 13.9}, {"step": "CHCHCCCH* → CHCHC* + CHC*", "rev-vdW-DF2": [0.75, 1.19, 1.1, 3.3, 4.8], "r²SCAN+rVV10": [0.73, 1.21, 0.9, 3.1, 4.7], "optB88-vdW": [0.63, 1.11, 2.0, 4.0, 5.4], "RPBE": [0.61, 1.19, 1.1, 3.3, 4.8], "bonds_at_the_saddle": "C–C 2.17 Å", "log10_prefactor": 13.8}, {"step": "Co(CO)2* → Co(CO)* + CO*", "note": "Its lowest proposed path had no saddle. Any further barrier is the height of a pose on that path over the lowest one.", "rev-vdW-DF2": [0.09, 9.2, 10.0, 10.6], "r²SCAN+rVV10": [0.05, 0.36, 9.4, 10.2, 10.8], "optB88-vdW": [0.11, 0.35, 9.5, 10.3, 10.8], "RPBE": [0.04, 0.32, 9.9, 10.6, 11.1], "log10_prefactor": 13.4}, {"step": "Co(CO)* → Co* + CO*", "note": "Its lowest proposed path had no saddle. Any further barrier is the height of a pose on that path over the lowest one.", "rev-vdW-DF2": [0.09, 7.7, 8.4, 9.0], "r²SCAN+rVV10": [0.12, 0.37, 8.2, 8.9, 9.3], "optB88-vdW": [0.06, 0.39, 7.9, 8.6, 9.1], "RPBE": [-0.01, 0.46, 7.2, 8.1, 8.7], "log10_prefactor": 12.1}, {"step": "C2* + H* → CHC*", "times": "1/2", "rev-vdW-DF2": [-0.45, 9.4, 10.1, 10.6], "r²SCAN+rVV10": [-0.34, 9.4, 10.1, 10.6], "optB88-vdW": [-0.58, 0.42, 9.0, 9.8, 10.3], "RPBE": [-0.64, 0.43, 8.8, 9.6, 10.2], "bonds_at_the_saddle": "C–H 1.66 Å", "log10_prefactor": 13.4}, {"step": "CHC* + H* → C2H2*", "times": "3/2", "rev-vdW-DF2": [-0.6, 0.18, 10.6, 10.9, 11.1], "r²SCAN+rVV10": [-0.57, 0.17, 10.8, 11.1, 11.3], "optB88-vdW": [-0.53, 0.3, 9.3, 9.9, 10.3], "RPBE": [-0.45, 0.52, 7.1, 8.0, 8.7], "bonds_at_the_saddle": "C–H 1.78 Å", "log10_prefactor": 12.5}, {"step": "C2H2* → C2H2(g)", "times": "3/2", "rev-vdW-DF2": [2.07, 2.07, -4.1, -0.4, 2.2], "r²SCAN+rVV10": [2.26, 2.26, -6.2, -2.1, 0.7], "optB88-vdW": [1.93, 1.93, -2.7, 0.8, 3.2], "RPBE": [1.34, 1.34, 3.7, 6.0, 7.7], "log10_prefactor": 17.8}, {"step": "CO* → CO(g)", "times": "2", "rev-vdW-DF2": [2.08, 2.08, -5.6, -1.9, 0.6], "r²SCAN+rVV10": [2.26, 2.26, -7.5, -3.5, -0.7], "optB88-vdW": [2.04, 2.04, -5.2, -1.6, 0.9], "RPBE": [1.72, 1.72, -1.7, 1.3, 3.4], "log10_prefactor": 16.4}, {"step": "Co* → Co(s)", "note": "r²SCAN+rVV10's energy is left out, since the adatom's borrowed change with spin wouldn't cancel against the solid's own. That functional's simulation still uses it.", "reaction_energy_eV": {"rev-vdW-DF2": -1.12, "optB88-vdW": -1.08, "RPBE": -0.96}}, {"step": "1/2 Co(s) + Si* → 1/2 CoSi2(s)", "times": "2", "reaction_energy_eV": {"rev-vdW-DF2": -0.59, "r²SCAN+rVV10": -0.55, "optB88-vdW": -0.58, "RPBE": -0.57}}]}, {"dose": "SiH3Cl", "sum": "4 SiH3Cl(g) + CHCHC* → 2 SiCl2(g) + C2H2(g) + 6 H2(g) + 1/2 C2* + 2 Si*", "steps": [{"step": "SiH3Cl(g) → SiH3Cl*", "times": "4", "rev-vdW-DF2": [-1.57, 0.0, 5.0, 5.0, 4.9], "r²SCAN+rVV10": [-1.78, 0.0, 5.0, 5.0, 4.9], "optB88-vdW": [-1.49, 0.0, 5.0, 5.0, 4.9], "RPBE": [-0.74, 0.0, 5.0, 5.0, 4.9]}, {"step": "SiH3Cl* → SiH2Cl* + H*, with no saddle by assumption", "times": "4", "note": "Many starts of SiH3Cl* fell apart as they relaxed on the learned potential PET-MAD, so the simulation lets it split and rejoin with no saddle, beside any path that has one. DFT didn't test that.", "reaction_energy_eV": {"rev-vdW-DF2": -0.18, "r²SCAN+rVV10": -0.25, "optB88-vdW": -0.03, "RPBE": -0.08}}, {"step": "SiH2Cl* → SiHCl* + H*", "times": "4", "rev-vdW-DF2": [0.26, 0.26, 10.8, 11.3, 11.7], "r²SCAN+rVV10": [0.28, 0.28, 10.5, 11.1, 11.5], "optB88-vdW": [0.25, 0.25, 10.8, 11.4, 11.7], "RPBE": [0.22, 0.22, 11.2, 11.6, 12.0], "bonds_at_the_saddle": "Si–H 2.37 Å", "log10_prefactor": 13.6}, {"step": "SiHCl* → SiCl* + H*", "times": "4", "rev-vdW-DF2": [0.07, 0.26, 10.9, 11.3, 11.6], "r²SCAN+rVV10": [0.17, 0.22, 11.2, 11.6, 11.9], "optB88-vdW": [0.08, 0.28, 10.7, 11.2, 11.5], "RPBE": [0.1, 0.15, 12.0, 12.3, 12.5], "bonds_at_the_saddle": "Si–H 2.40 Å", "log10_prefactor": 13.6}, {"step": "SiCl* → Cl* + Si*", "times": "2", "rev-vdW-DF2": [0.03, 0.09, 11.6, 11.8, 11.9], "r²SCAN+rVV10": [-0.03, 0.1, 11.5, 11.7, 11.8], "optB88-vdW": [0.04, 0.09, 11.7, 11.8, 11.9], "RPBE": [-0.03, 0.09, 11.7, 11.8, 11.9], "bonds_at_the_saddle": "Si–Cl 3.07 Å", "log10_prefactor": 12.6}, {"step": "SiCl* + Cl* → SiCl2*", "times": "2", "rev-vdW-DF2": [0.06, 0.29, 9.2, 9.8, 10.2], "r²SCAN+rVV10": [-0.01, 0.22, 10.1, 10.5, 10.8], "optB88-vdW": [0.06, 0.28, 9.3, 9.9, 10.2], "RPBE": [0.01, 0.2, 10.2, 10.6, 10.9], "bonds_at_the_saddle": "Cl–Si 3.58 Å", "log10_prefactor": 12.4}, {"step": "SiCl2* → SiCl2(g)", "times": "2", "rev-vdW-DF2": [2.42, 2.42, -7.8, -3.5, -0.5], "r²SCAN+rVV10": [2.89, 2.89, -12.8, -7.6, -4.0], "optB88-vdW": [2.29, 2.29, -6.4, -2.4, 0.5], "RPBE": [1.55, 1.55, 1.5, 4.1, 6.0], "log10_prefactor": 17.8}, {"step": "CHCHC* → CHC* + CH*", "rev-vdW-DF2": [0.82, 1.8, -5.2, -1.9, 0.4], "r²SCAN+rVV10": [0.73, 1.83, -5.5, -2.2, 0.2], "optB88-vdW": [0.71, 1.74, -4.5, -1.4, 0.9], "RPBE": [0.78, 1.8, -5.1, -1.9, 0.4], "bonds_at_the_saddle": "C–C 1.90 Å", "log10_prefactor": 13.9}, {"step": "CHCHC* + CH* → CHCHCHC*", "times": "1/2", "rev-vdW-DF2": [-0.61, 0.88, 3.7, 5.3, 6.5], "r²SCAN+rVV10": [-0.52, 1.01, 2.3, 4.2, 5.5], "optB88-vdW": [-0.63, 0.82, 4.3, 5.9, 6.9], "RPBE": [-0.5, 0.95, 2.9, 4.7, 6.0], "bonds_at_the_saddle": "C–C 2.04 Å", "log10_prefactor": 13.1}, {"step": "CHCHCHC* + CH* → CHCHCHCCH*", "times": "1/2", "rev-vdW-DF2": [0.15, 1.43, -1.4, 1.3, 3.2], "r²SCAN+rVV10": [0.32, 1.68, -4.0, -0.9, 1.3], "optB88-vdW": [0.19, 1.47, -1.7, 1.0, 2.9], "RPBE": [0.05, 1.24, 0.7, 3.0, 4.6], "bonds_at_the_saddle": "C–C 2.10 Å", "log10_prefactor": 13.9}, {"step": "CHC* → C2* + H*", "times": "1/2", "rev-vdW-DF2": [0.45, 0.83, 5.3, 6.6, 7.5], "r²SCAN+rVV10": [0.34, 0.72, 6.4, 7.6, 8.4], "optB88-vdW": [0.58, 1.0, 3.5, 5.1, 6.3], "RPBE": [0.64, 1.08, 2.6, 4.4, 5.7], "bonds_at_the_saddle": "C–H 1.66 Å", "log10_prefactor": 13.9}, {"step": "CHCHCHCCH* + H* → CHCHCHCHCH*", "times": "1/2", "rev-vdW-DF2": [-0.5, 0.33, 9.7, 10.4, 10.9], "r²SCAN+rVV10": [-0.44, 0.45, 8.4, 9.3, 10.0], "optB88-vdW": [-0.64, 0.27, 10.4, 10.9, 11.3], "RPBE": [-0.82, 0.14, 11.8, 12.1, 12.3], "bonds_at_the_saddle": "C–H 1.64 Å", "log10_prefactor": 13.3}, {"step": "CHCHCHCHCH* → (Cp)*", "times": "1/2", "rev-vdW-DF2": [-0.24, 0.84, 4.6, 6.1, 7.2], "r²SCAN+rVV10": [-0.14, 0.94, 3.5, 5.2, 6.4], "optB88-vdW": [-0.25, 0.84, 4.6, 6.1, 7.2], "RPBE": [0.77, 5.3, 6.7, 7.7], "bonds_at_the_saddle": "C–C 2.30 Å", "log10_prefactor": 13.5}, {"step": "(Cp)* → cyclo[CCHCHCHCH]* + H*", "times": "1/2", "rev-vdW-DF2": [0.32, 1.12, 2.5, 4.3, 5.6], "r²SCAN+rVV10": [0.24, 1.03, 3.4, 5.1, 6.2], "optB88-vdW": [0.4, 1.32, 0.3, 2.5, 4.0], "RPBE": [0.44, 1.47, -1.2, 1.2, 3.0], "bonds_at_the_saddle": "C–H 1.81 Å", "log10_prefactor": 14.1}, {"step": "cyclo[CCHCHCHCH]* → cyclo[CCCHCHCH]* + H*", "times": "1/2", "values": "as above"}, {"step": "cyclo[CCCHCHCH]* → CHCHCCCH*", "times": "1/2", "values": "as above"}, {"step": "CHCHCCCH* → CHCHC* + CHC*", "times": "1/2", "values": "as above"}, {"step": "CHC* + H* → C2H2*", "values": "as above"}, {"step": "C2H2* → C2H2(g)", "values": "as above"}, {"step": "2 H* → H2*", "times": "6", "rev-vdW-DF2": [-0.21, 0.22, 11.6, 12.0, 12.3], "r²SCAN+rVV10": [-0.26, 0.16, 12.2, 12.5, 12.7], "optB88-vdW": [-0.2, 0.26, 11.1, 11.6, 11.9], "RPBE": [-0.21, 0.26, 11.1, 11.6, 11.9], "bonds_at_the_saddle": "H–H 1.97 Å", "log10_prefactor": 13.9}, {"step": "H2* → H2(g)", "times": "6", "rev-vdW-DF2": [0.66, 0.66, 8.5, 9.6, 10.3], "r²SCAN+rVV10": [0.83, 0.83, 6.6, 8.0, 9.0], "optB88-vdW": [0.59, 0.59, 9.2, 10.2, 10.8], "RPBE": [0.44, 0.44, 10.8, 11.5, 11.9], "log10_prefactor": 15.3}]}]}, "competing_reactions": {"fastest_steps_of_each_reactant_and_ligand": {"CoCp(CO)2*": [{"step": "CoCp(CO)2* → Co(cyclo[CCHCHCHCH])(CO)2* + H*", "values": "as above"}, {"step": "CoCp(CO)2* → CoCp(CO)* + CO*", "rev-vdW-DF2": [-1.27, 0.24, 10.6, 10.9, 11.2], "r²SCAN+rVV10": [-1.41, 0.32, 9.7, 10.2, 10.6], "optB88-vdW": [-1.16, 0.36, 9.3, 9.9, 10.3], "RPBE": [-1.19, 0.53, 7.5, 8.4, 9.0], "bonds_at_the_saddle": "Co–C 2.40 Å", "log10_prefactor": 13.1}, {"step": "CoCp(CO)2* → Co(CO)2* + (Cp)*", "note": "Its lowest proposed path only rose, with no saddle, so the barrier is a lower bound for that path.", "rev-vdW-DF2": [-0.47, 0.7, 6.1, 7.2, 8.1], "r²SCAN+rVV10": [-0.35, 0.83, 4.7, 6.1, 7.1], "optB88-vdW": [-0.43, 0.66, 6.5, 7.5, 8.3], "RPBE": [0.86, 4.4, 5.9, 6.9], "log10_prefactor": 13.4}, {"step": "CoCp(CO)2* → CoCp(CO)2(g)", "rev-vdW-DF2": [2.22, 2.22, -4.8, -0.8, 2.0], "r²SCAN+rVV10": [2.5, 2.5, -7.7, -3.2, -0.1], "optB88-vdW": [2.27, 2.27, -5.3, -1.2, 1.6], "RPBE": [0.79, 0.79, 10.5, 11.8, 12.7], "log10_prefactor": 18.7}], "SiH3Cl*": [{"step": "SiH3Cl* → SiH2Cl* + H*, with no saddle by assumption", "values": "as above"}, {"step": "SiH3Cl* → SiH2Cl* + H*", "rev-vdW-DF2": [-0.18, 0.35, 10.3, 10.8, 11.2], "r²SCAN+rVV10": [-0.25, 9.9, 10.5, 11.0], "optB88-vdW": [-0.03, 0.37, 10.0, 10.6, 11.0], "RPBE": [-0.08, 0.35, 10.2, 10.8, 11.2], "bonds_at_the_saddle": "Si–H 2.68 Å", "log10_prefactor": 13.9}, {"step": "SiH3Cl* → SiH3* + Cl*", "rev-vdW-DF2": [-0.06, 0.4, 8.7, 9.4, 9.9], "r²SCAN+rVV10": [-0.15, 0.44, 8.2, 9.1, 9.6], "optB88-vdW": [0.04, 8.8, 9.6, 10.0], "RPBE": [-0.04, 8.8, 9.6, 10.1], "bonds_at_the_saddle": "Si–Cl 2.86 Å", "log10_prefactor": 12.9}, {"step": "SiH3Cl* → SiH3Cl(g)", "rev-vdW-DF2": [1.57, 1.57, 0.5, 3.3, 5.2], "r²SCAN+rVV10": [1.78, 1.78, -1.8, 1.4, 3.6], "optB88-vdW": [1.49, 1.49, 1.3, 3.9, 5.7], "RPBE": [0.74, 0.74, 9.3, 10.6, 11.4], "log10_prefactor": 17.0}], "(Cp)*": [{"step": "(Cp)* → cyclo[CCHCHCHCH]* + H*", "values": "as above"}, {"step": "(Cp)* → CHCHCHCHCH*", "rev-vdW-DF2": [0.24, 1.07, 2.2, 4.1, 5.4], "r²SCAN+rVV10": [0.14, 1.08, 2.1, 4.0, 5.4], "optB88-vdW": [0.25, 1.09, 2.0, 3.9, 5.3], "RPBE": [1.15, 1.4, 3.4, 4.8], "bonds_at_the_saddle": "C–C 2.30 Å", "log10_prefactor": 13.5}], "CO*": [{"step": "CO* → CO(g)", "values": "as above"}, {"step": "CO* → C* + O*", "rev-vdW-DF2": [1.45, 2.74, -16.5, -11.6, -8.1], "r²SCAN+rVV10": [1.52, 2.84, -17.6, -12.5, -8.9], "optB88-vdW": [1.36, 2.79, -17.1, -12.0, -8.5], "RPBE": [2.04, 3.03, -19.7, -14.2, -10.3], "bonds_at_the_saddle": "C–O 1.86 Å", "log10_prefactor": 12.5}]}, "the_precursor_alone": {"about": "One dose and purge of the precursor on the clean face at 400 °C, in rev-vdW-DF2's simulation.", "gases_given_off_less_taken_up_per_nm2": {"CO(g)": 8.4, "CoCp(CO)2(g)": -4.2, "H2(g)": 3.5, "C2H2(g)": 2.4}, "left_on_each_nm2": {"CHCHC*": 3.2, "C2*": 1.1, "cyclo[CCCHCHCH]*": 0.4, "CHCHCCCH*": 0.35, "CHCHCHC*": 0.14}, "one_of_its_routes": "CoSi(s) + CoCp(CO)2(g) → Co2Si(s) + C2H2(g) + CHCHC* + 2 CO(g) + 1/2 H2(g)", "steps": [{"step": "CoCp(CO)2(g) → CoCp(CO)2*", "values": "as above"}, {"step": "CoCp(CO)2* → CoCp(CO)* + CO*", "values": "as above"}, {"step": "CoCp(CO)* → Co(Cp)* + CO*", "rev-vdW-DF2": [-0.64, 0.2, 10.7, 11.0, 11.3], "r²SCAN+rVV10": [-0.68, 0.31, 9.5, 10.0, 10.4], "optB88-vdW": [-0.66, 0.2, 10.6, 11.0, 11.3], "RPBE": [-0.76, 0.36, 8.9, 9.6, 10.1], "bonds_at_the_saddle": "Co–C 2.27 Å", "log10_prefactor": 12.8}, {"step": "Co(Cp)* → Co(cyclo[CCHCHCHCH])* + H*", "rev-vdW-DF2": [0.63, 0.87, 4.4, 5.8, 6.8], "r²SCAN+rVV10": [0.63, 0.87, 4.5, 5.9, 6.9], "optB88-vdW": [0.67, 0.96, 3.6, 5.1, 6.2], "RPBE": [0.76, 1.04, 2.7, 4.4, 5.6], "bonds_at_the_saddle": "C–H 1.75 Å", "log10_prefactor": 13.5}, {"step": "Co(cyclo[CCHCHCHCH])* → Co* + cyclo[CCHCHCHCH]*", "note": "Its lowest proposed path had no saddle. Any further barrier is the height of a pose on that path over the lowest one.", "rev-vdW-DF2": [1.32, 2.02, -6.6, -2.8, -0.1], "r²SCAN+rVV10": [1.53, 2.31, -9.6, -5.3, -2.3], "optB88-vdW": [1.29, 1.92, -5.5, -1.9, 0.6], "RPBE": [1.28, 1.76, -3.8, -0.5, 1.9], "log10_prefactor": 15.0}, {"step": "cyclo[CCHCHCHCH]* → cyclo[CCCHCHCH]* + H*", "values": "as above"}, {"step": "cyclo[CCCHCHCH]* → CHCHCCCH*", "values": "as above"}, {"step": "CHCHCCCH* → CHCHC* + CHC*", "values": "as above"}, {"step": "CHC* + H* → C2H2*", "values": "as above"}, {"step": "C2H2* → C2H2(g)", "values": "as above"}, {"step": "CO* → CO(g)", "times": "2", "values": "as above"}, {"step": "2 H* → H2*", "times": "1/2", "values": "as above"}, {"step": "H2* → H2(g)", "times": "1/2", "values": "as above"}, {"step": "Co* → Co(s)", "values": "as above"}, {"step": "2 CoSi(s) → Co2Si(s) + Si*", "reaction_energy_eV": {"rev-vdW-DF2": 0.94, "r²SCAN+rVV10": 0.9, "optB88-vdW": 0.84, "RPBE": 0.96}}, {"step": "Co(s) + Si* → CoSi(s)", "reaction_energy_eV": {"rev-vdW-DF2": -1.09, "r²SCAN+rVV10": -0.94, "optB88-vdW": -1.0, "RPBE": -1.05}}]}, "by_thermodynamics": {"about": "Each reactant's most favourable overall reaction by itself or with the film, whatever its rate, among the calculated solids and this network's gases, by rev-vdW-DF2's free energy at 300 °C.", "CoCp(CO)2": {"reaction": "3 CoSi(s) + CoCp(CO)2(g) → 2 Co2Si(s) + SiO2(s) + 23/4 C(s) + 5/4 CH4(g)", "electronic energy, and free energy at 200, 300 and 400 °C with each gas at 1 bar, in eV": {"rev-vdW-DF2": [-7.04, -6.59, -6.5, -6.4], "r²SCAN+rVV10": [-7.79, -7.34, -7.25, -7.15], "optB88-vdW": [-7.5, -7.05, -6.96, -6.86], "RPBE": [-5.27, -4.82, -4.73, -4.63]}, "agreement": "The functionals agree on the sign at 300 °C, where they differ by up to 2.52 eV, or 40% of its mean size."}, "SiH3Cl": {"reaction": "3/4 CoSi(s) + SiH3Cl(g) → 3/4 CoSi2(s) + 1/4 SiCl4(g) + 3/2 H2(g)", "electronic energy, and free energy at 200, 300 and 400 °C with each gas at 1 bar, in eV": {"rev-vdW-DF2": [-0.33, -0.67, -0.73, -0.79], "r²SCAN+rVV10": [-0.36, -0.69, -0.75, -0.82], "optB88-vdW": [-0.27, -0.6, -0.66, -0.72], "RPBE": [-0.12, -0.45, -0.51, -0.57]}, "agreement": "The functionals agree on the sign at 300 °C, where they differ by up to 0.24 eV, or 36% of its mean size."}}, "decomposition_in_the_gas": {"method": "Single points in Gaussian bases in our DFT code, on PBE0-D3(BJ) structures, for the single steps that a search with the learned potential OrbMol-v2 found likeliest. Saddles have transition-state theory's rates, and bonds that break without one a ceiling, from rejoining at every collision. The rates are for 10 Pa of the vapour in 100 Pa of N2, and are forward ones alone, so less is lost where the products rejoin. Surfaces, chains and routes of several steps aren't counted, and can be far faster. Against 5 measured rates of silanes' and aluminium alkyls' eliminations at high pressure, the rates were off by a mean factor of 18.1 in ωB97M-V, 19.8 in PBE0-D3(BJ) and 86.0 in r²SCAN-D4. As free-energy barriers, in ωB97M-V, 8 differences between them of over 0.2 eV (0.68 on average) were 29% off, and 100% had the right sign. So ωB97M-V missed our pass mark (tenfold, with differences under 50% off and 85% right in sign). No transition metal's rate was checked, nor the slowing at low pressure. These rates aren't in the simulation.", "CoCp(CO)2": {"fastest_at_400_°C": "CoCp(CO)2 → CoCp(CO) + CO", "doubts": ["Some of these results are doubtful; see the notes after them."], "log10 of a ceiling on the calculated channels' forward rate per second at 200, 300 and 400 °C": {"ωB97M-V": [4.1, 5.4, 6.0], "PBE0-D3(BJ)": [2.8, 4.5, 5.5], "r²SCAN-D4": [-2.6, 1.0, 3.4], "ωB97M(2)": [-14.5, -8.8, -4.8], "CCSD(T)": [-1.1, 2.2, 4.2]}, "notes_on_the_results": {"doubts": ["The fastest channel, CoCp(CO)2 → CoCp(CO) + CO, needs a change of spin, so its real rate may be lower by many powers of ten.", "ωB97M-V's energy of CoCp(CO)2 → CoCp(CO) + CO is 66 kJ/mol below CCSD(T)'s 187 (both electronic), so the main value is unsure.", "The energy of CoCp(CO)2 → CoCp(CO) + CO by ωB97M(2) lies 108 kJ/mol outside the other functionals' 121 to 201 (all electronic). Either side may be wrong."]}}, "SiH3Cl": {"fastest_at_400_°C": "SiH3Cl → SiHCl + H2", "log10 of the calculated channels' forward rate per second at 200, 300 and 400 °C": {"ωB97M-V": [-16.1, -11.2, -7.7], "PBE0-D3(BJ)": [-14.9, -10.2, -6.9], "r²SCAN-D4": [-14.4, -9.8, -6.6], "ωB97M(2)": [-17.2, -12.1, -8.5], "CCSD(T)": [-16.5, -11.5, -8.0]}}}}, "simulated_growth": {"about": "Simulated every 25 °C. Growth is the metal's atoms a nm² in the last cycle, and counts from 0.15. It's unlimited, as in chemical vapour deposition, if it's over 30 or if a dose of the precursor by itself still deposits over a quarter as much after 200 to 1,900 s of it, on the shared steps, which lack any traps or routes that this cycle's add. That deposit may then still be changing, by tenfold or more. What one reactant deposits otherwise is named at about that share, and etching is a net loss of the metal. Such rates assume an endless supply of gas. Self-limited growth needn't be saturated, since the cycle may clear the residues that stop a reactant by itself. A window is where growth is self-limited, the metal's share of the deposit is within 9 at.% of the film's, the precursor doesn't go on depositing with its residues, and no foreign solid is named. One is named only if it's favoured at the end of every dose (in unlimited growth, of the precursor's), among the elements and the incomplete set of compounds, nearly all binary, that were calculated. The face also has to hold over one atom a nm² of each of its foreign elements, even if only in whole ligands, so a solid may be favoured within a window too. Of several, the one that gains most for each of its atoms is named, though another may be more stable. All four functionals put every checked deposition from a halide, a carbonyl or RuO4 too far uphill, by about half of its enthalpy's mean size, so a lack of growth, or etching, may be false even where they agree.", "doubt": "Any metal from the precursor by itself grows at this compound face's rates, though it would soon cover the face, so such growth may be false. The precursor's carbon has no sink in the model's main runs, so any that stays shuts the face, and limits the growth by assumption. A lack of deposition by the precursor alone, or a window's upper end, is therefore no sign that it's stable. In the other limit, if its carbon can also become graphite with no barrier, which may be too easy, the precursor alone first goes on depositing at 425 °C in rev-vdW-DF2. Only bare C atoms and chains become graphite, so any other fragments can jam the face, and delay that by over 100 K. ", "rev-vdW-DF2": {"outcomes": {"50 °C": "no growth of CoSi", "75 to 100 °C": "no growth of CoSi, with solid C favoured", "125 to 400 °C": "no growth of CoSi, with solid SiC favoured", "425 to 475 °C": "self-limited growth, off the film's composition, with solid SiC favoured", "500 °C": "self-limited growth, off the film's composition, with solid C favoured", "525 °C": "self-limited growth, off the film's composition, with solid SiC favoured", "550 to 650 °C": "self-limited growth, off the film's composition, with solid C favoured"}, "°C": [100, 150, 200, 250, 300, 350, 400], "Co in a cycle": [0, 0, 0, 0, 0.011, 0, 0.14], "Si in a cycle": [0, 0, 0, 0, 0.021, 0, 0.28], "Co from the precursor alone, with no sink for its carbon": [0, 0, 0, 0, 0.023, 0, 0], "Co from the precursor alone, if its residues can form solids, and its carbon graphite, with no barrier": [0, 0, 0, 0, 0.025, 0, 0.0055], "still_changing_in_the_last_cycle": "300 °C", "earlier_cycles_that_did_grow_where_the_last_doesn't,_if_ten_or_more": {"325 °C": 10}, "C left in broken ligands by its first dose": [12, 9.6, 15, 18, 18, 17, 16], "at_400_°C_where_the_cycles_give_no_growth": {"left_on_each_nm2": {"Si*": 16, "C2*": 2.3, "CHCHCHC*": 2.0, "CHCHC*": 0.71}, "most_limiting_step": "C2H2* → C2H2(g), in the dose and purge of CoCp(CO)2. Its barrier on the bare face is 2.07 eV. Made ten times faster both ways, it raises the growth a few cycles later from 0.14 to 0.66, the most of 28 tried that pile up no residue. Over the last 20 of 200 more cycles the mean growth is 0.64 with that haste, and 0.14 without."}}, "r²SCAN+rVV10": {"outcomes": {"50 °C": "no growth of CoSi", "75 °C": "no growth of CoSi, with solid SiO2 favoured", "100 to 125 °C": "no growth of CoSi, with solid C favoured", "150 to 550 °C": "no growth of CoSi, with solid SiC favoured", "575 to 650 °C": "self-limited growth, off the film's composition, with solid SiC favoured"}, "°C": [100, 150, 200, 250, 300, 350, 400], "Co in a cycle": [0, 0, 0, 0, 0, 0.01, 0], "Si in a cycle": [0, 0, 0, 0, 0, 0.02, 0.0063], "Co from the precursor alone, with no sink for its carbon": [0, 0, 0, 0, 0, 0, 0.021], "Co from the precursor alone, if its residues can form solids, and its carbon graphite, with no barrier": [0, 0, 0, 0, 0, 0, 0.022], "still_changing_in_the_last_cycle": "375 to 400 °C", "C left in broken ligands by its first dose": [9.1, 12, 12, 14, 17, 17, 17], "at_400_°C_where_the_cycles_give_no_growth": {"left_on_each_nm2": {"Si*": 16, "CHCHC*": 3.5, "CHCHCHC*": 1.4}, "most_limiting_step": "CHCHC* → CHC* + CH*, in the dose and purge of SiH3Cl. Its barrier on the bare face is 1.83 eV. Made ten times faster both ways, it raises the growth a few cycles later from 0.0025 to 0.0052, the most of 16 tried that pile up no residue. Over the last 20 of 200 more cycles the mean growth is 0.017 with that haste, and 0.0017 without."}}, "optB88-vdW": {"outcomes": {"50 °C": "no growth of CoSi", "75 to 150 °C": "no growth of CoSi, with solid C favoured", "175 to 350 °C": "no growth of CoSi, with solid SiC favoured", "375 to 400 °C": "self-limited growth, off the film's composition, with solid SiC favoured", "425 to 450 °C": "self-limited growth, off the film's composition, with solid C favoured", "475 to 575 °C": "self-limited growth, off the film's composition, with solid C favoured; the precursor by itself deposits more if its residues can form Co3C (which is unstable to its elements at 300 °C, and so stands for an impure film)", "600 to 650 °C": "self-limited growth, off the film's composition, with solid C favoured; a dose converts or removes nearly all of the main solid within reach, so the amounts may depend on that assumed depth; the precursor by itself deposits more if its residues can form Co3C (which is unstable to its elements at 300 °C, and so stands for an impure film)"}, "°C": [100, 150, 200, 250, 300, 350, 400], "Co in a cycle": [0, 0, 0, 0.011, 0, 0, 0.93], "Si in a cycle": [0, 0, 0, 0.021, 0, 0, 1.9], "Co from the precursor alone, with no sink for its carbon": [0, 0, 0, 0, 0.0051, 0, 0], "Co from the precursor alone, if its residues can form solids, and its carbon graphite, with no barrier": [0, 0, 0, 0, 0.0084, 0, 5.1], "still_changing_in_the_last_cycle": "275 °C", "earlier_cycles_that_did_grow_where_the_last_doesn't,_if_ten_or_more": {"300 °C": 10}, "C left in broken ligands by its first dose": [11, 7.9, 14, 17, 17, 16, 16], "at_350_°C_where_the_cycles_give_no_growth": {"left_on_each_nm2": {"Si*": 16, "CHCHC*": 3.9, "CHCHCHC*": 0.97, "cyclo[CCCHCHCH]*": 0.15}, "most_limiting_step": "CHCHC* → CHC* + CH*, in the dose and purge of SiH3Cl. Its barrier on the bare face is 1.74 eV. Made ten times faster both ways, it raises the growth a few cycles later from 0.00087 to 0.04, the most of 16 tried that pile up no residue. Over the last 20 of 200 more cycles the mean growth is 0.0051 with that haste, and 0.0011 without."}}, "RPBE": {"outcomes": {"50 °C": "no growth of CoSi", "75 to 125 °C": "no growth of CoSi, with solid SiC favoured", "150 to 275 °C": "no growth of CoSi, with solid C favoured", "300 °C": "no growth of CoSi, with solid SiC favoured", "325 °C": "self-limited growth, off the film's composition, with solid SiC favoured", "350 to 400 °C": "self-limited growth, off the film's composition, with solid C favoured", "425 to 650 °C": "self-limited growth, off the film's composition"}, "°C": [100, 150, 200, 250, 300, 350, 400], "Co in a cycle": [0, 0, 0, 0, 0.072, 1.2, 2.9], "Si in a cycle": [0.0058, 0, 0, 0.0056, 0.14, 2.3, 5.9], "Co from the precursor alone, with no sink for its carbon": [0.0062, 0, 0, 0.0054, 0.0059, 0.0053, 0.01], "Co from the precursor alone, if its residues can form solids, and its carbon graphite, with no barrier": [0.0062, 0, 0.0094, 0.024, 0, 2.9, 16], "still_changing_in_the_last_cycle": "125 and 275 °C", "C left in broken ligands by its first dose": [7.3, 6.8, 11, 12, 13, 13, 10], "at_300_°C_where_the_cycles_give_no_growth": {"left_on_each_nm2": {"Si*": 15, "CHCHCCCH*": 1.2, "CHCHC*": 0.92, "cyclo[CCCHCHCH]*": 0.63}, "most_limiting_step": "CHCHC* → CHC* + CH*, in the dose and purge of SiH3Cl. Its barrier on the bare face is 1.80 eV. Made ten times faster both ways, it raises the growth a few cycles later from 0.072 to 0.2, the most of 23 tried that pile up no residue. Over the last 20 of 200 more cycles the mean growth is 0.2 with that haste, and 0.072 without."}}, "rev-vdW-DF2, if every adsorbate crowds every other": {"50 to 75 °C": "no growth of CoSi", "100 to 200 °C": "no growth of CoSi, with solid C favoured", "225 to 275 °C": "no growth of CoSi, with solid SiC favoured", "300 to 350 °C": "no growth of CoSi, with solid C favoured", "375 to 450 °C": "no growth of CoSi", "475 to 650 °C": "no growth of CoSi; the precursor by itself deposits more if its residues can form Co3C (which is unstable to its elements at 300 °C, and so stands for an impure film)"}, "rev-vdW-DF2, if a metal atom can join or leave the film with one halogen, as at a kink": {"50 °C": "no growth of CoSi", "75 to 100 °C": "no growth of CoSi, with solid C favoured", "125 to 400 °C": "no growth of CoSi, with solid SiC favoured", "425 to 475 °C": "self-limited growth, off the film's composition, with solid SiC favoured", "500 °C": "self-limited growth, off the film's composition, with solid C favoured", "525 °C": "self-limited growth, off the film's composition, with solid SiC favoured", "550 to 650 °C": "self-limited growth, off the film's composition, with solid C favoured"}}, "one_simulated_cycle": {"about": "Cycle 37 of rev-vdW-DF2's simulation at 425 °C, on each nm². Only the largest amounts are given.", "doses": [{"dose": "CoCp(CO)2", "gases_given_off_less_taken_up": {"CO(g)": 1.6, "C2H2(g)": 1.1, "CoCp(CO)2(g)": -0.8, "H2(g)": 0.1}, "left_after_its_purge": {"Si*": 15, "C2*": 3.5, "CHCHC*": 1.1, "CHCHCHC*": 0.95, "cyclo[CCCHCHCH]*": 0.12, "CHCHCCCH*": 0.11}, "change_in_solids": {"CoSi2(s)": 0.8}}, {"dose": "SiH3Cl", "gases_given_off_less_taken_up": {"H2(g)": 3.4, "SiH3Cl(g)": -2.5, "SiCl2(g)": 0.94, "C2H2(g)": 0.91, "HCl(g)": 0.65}, "left_after_its_purge": {"Si*": 16, "C2*": 3.9, "CHCHCHC*": 0.96, "CHCHC*": 0.32, "cyclo[CCCHCHCH]*": 0.099, "CHCHCCCH*": 0.088}, "change_in_solids": {}}]}, "simulated_window_up_to_400_°C": {"rev-vdW-DF2": "none", "r²SCAN+rVV10": "none", "optB88-vdW": "none", "RPBE": "none", "agreement": "No functional has one.", "rev-vdW-DF2, if every adsorbate crowds every other": "none", "rev-vdW-DF2, if a metal atom can join or leave the film with one halogen, as at a kink": "none", "self-limited growth, without the window's other conditions": {"rev-vdW-DF2": "none", "r²SCAN+rVV10": "none", "optB88-vdW": "375 to 400 °C", "RPBE": "325 to 400 °C"}}}